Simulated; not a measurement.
{"formula": "Ca5MgTe6", "space_group": "C2/m", "property": "point defect", "of": {"defect": "N on Te's site", "site": ["Te", "4i", 0.2592, 0, 0.7438]}, "method": {"name": "HSE06 supercell at one k-point, with the atoms held where r²SCAN+rVV10 left them after a search in PBEsol, and corrected for its size", "program": "VASP 6.6.1, with our DFT code for the band gap and the permittivities, and pydefect 0.10.1 for the correction"}, "notes": ["Charges from +3 to −1 were calculated, in a supercell of 48 atoms whose images lie 11.8 Å apart. There, at one mean-value k-point, away from Γ, VASP relaxed 17 defect structures with PBEsol, and then, with r²SCAN+rVV10, the best at each charge that the defect held. A relaxation stops, often at its first step in the second functional, once it is predicted to gain under 4 meV more in the first or 8 meV in the second, and that gain is counted. One that runs out of steps may have up to 50 meV left. The size correction (after Kumagai and Oba) uses a static permittivity of 13.2 to 13.5 by axis. Of two sites it is on the one that is lowest at a charge of −1, by 0.02 eV in PBEsol. Its other charges were started only there, and on another site its levels may differ.", "The remaining notes are on the crystal's structure and ground state.", "The gap in r²SCAN+rVV10 is typically 20 to 30% too narrow, by our tests.", "With spin–orbit coupling a gap in r²SCAN+rVV10 is usually too narrow, so it needn't be nearer the real one than the gap without."], "caution": "Some of these results are doubtful; see the notes after them.", "values": {"host_band_gap_eV": 2.37, "stable_charges": null, "transition_levels": [{"charges": "+2/-1", "above_valence_band_eV": null, "below_conduction_band_eV": null}]}, "structure": {"cell": {"a": 7.693, "b": 13.328, "c": 7.691, "beta": 109.49}, "sites": [["Ca", "2a", 0, 0, 0], ["Ca", "4g", 0, 0.3307, 0], ["Ca", "4h", 0, 0.166, 0.5], ["Mg", "2d", 0, 0.5, 0.5], ["Te", "4i", 0.2592, 0, 0.7438], ["Te", "8j", 0.2425, 0.3384, 0.7435]], "relaxed_in": "r²SCAN+rVV10", "starting_structure": "a calculated one from the Alexandria database"}, "ground_state": {"method": "r²SCAN+rVV10", "program": "our DFT code", "energy_above_hull_meV_per_atom": 21, "magnetic_order": "none"}, "repeats": [{"of": "the study of a defect in HSE06", "report": ["Where the record gives no value, any figure that this repeat has for it isn't a value either.", "Our DFT code repeated one HSE06 run for each charge that counts, on the structure that was picked from VASP's runs, with its own PAW files. Counting from the valence-band top, it has (+2/−1) at 0.28 eV (0.29 eV). VASP's values are in brackets. The gap, the step from the supercell's k-point to the true valence-band top and the permittivity weren't repeated. Our DFT code's orbitals weren't examined, so VASP's runs decide which states count.", "The repeat doesn't remove any doubt that the notes give."], "run_times": {"this_calculation": ["Our DFT code, HSE06 single point, 5 runs (48 atoms, 1 k-point): from 57 s (charged cell) to 3.8 min (spin-polarised) on 16 vCPUs, summing to 12 min.", "pydefect, finite-size charge corrections, 3 runs: 2 s each on 4 vCPUs (Intel Xeon), summing to 6 s.", "Our DFT code, r²SCAN+rVV10 single point with band energies (12 atoms, 4×4×4 k-mesh, bands at 26 k-points): 16 s on 16 vCPUs (Intel Xeon).", "Together these used 3.2 vCPU-hours."]}}], "notes_on_the_results": {"notes": ["VASP then ran HSE06 on four of the defect's structures and on the perfect cell, with the atoms held. Those are the states that were stable in r²SCAN or might become so, and the hybrid hasn't tested any other charge. The valence-band top is the perfect cell's highest level, moved by r²SCAN's step from its k-point to the true top, and the gap of 2.4 eV is HSE06's by our DFT code. These values leave out spin–orbit coupling, which narrows the ground state's gap by 0.27 eV.", "The study in r²SCAN has these doubts. The closed shell at a charge of +1 came out unstable beside a stable open one, from whose structure it wasn't started. So a lower form or spin of it may have been missed, and its energy and levels aren't settled. The hybrid ran only on its structures, so a level beside a charge of +1 isn't settled here either.", "As the Fermi level rises through the gap, the defect's charge seems to go from +2 to −1. (+2/−1) isn't settled, and came out 0.29 eV above the valence-band top and 2.08 eV below the conduction-band bottom. It takes more than one electron at once (negative U), and there the charge +1 lies 0.08 eV higher and 0 lies 0.26 eV higher by a hydrogen-like estimate.", "Counting from the valence-band top, the study from r²SCAN+rVV10's energies, in the same gap, has (+2/−1) at 0.19 eV. Not all of that study's levels are settled.", "At a charge of −1, it has 1 Mg at 2.14 Å and 5 Ca at 2.53 to 2.73 Å, where Te had 1 Mg at 3.04 Å and 5 Ca at 3.15 to 3.24 Å, and one Mg atom has moved 1.0 Å towards the defect's site. At a charge of +2, with one unpaired electron and 81% of the atoms' spin on one N, it has 1 Te at 2.06 Å, 1 Mg at 2.09 Å and 1 Ca at 2.42 Å, where Te had 1 Mg at 3.04 Å and 5 Ca at 3.15 to 3.24 Å (of which 4 Ca are now 4.07 to 5.67 Å away), and lies 2.5 Å off the site.", "That near the valence-band top, and at so high a charge, (+2/−1) may not lie in the gap at all, given the error of the correction for the cell's size.", "At a charge of +2 it has moved so far that it is really an interstitial beside a vacancy. Only the nearest neighbours are listed, so longer bonds may be left out."], "on_the_method": {"known_error": "Only two deep acceptors' levels were checked, which were 0.06 and 0.13 eV deeper than measured."}}, "run_times": {"this_property": ["Our DFT code, r²SCAN single point, 2 runs (12 atoms): 12 s (3×3×3 k-mesh) and 20 s (5×5×5 k-mesh) on 4 vCPUs (AMD EPYC).", "Our DFT code, r²SCAN single point with band energies (12 atoms, 3×3×3 k-mesh, bands at 73 k-points): 13 s on 16 vCPUs (AMD EPYC).", "Our DFT code, r²SCAN single point with band energies, 2 runs (12 atoms, 3×3×3 k-mesh): 17 s (bands at 23 k-points) and 18 s (bands at 32 k-points) on 4 vCPUs (AMD EPYC).", "Our DFT code, HSE06 single point with band energies, 2 runs (12 atoms, 3×3×3 k-mesh): 82 s (bands at 1 k-point) and 2.7 min (bands at 3 k-points) on 16 vCPUs (AMD EPYC).", "Our DFT code, r²SCAN single point with band energies (12 atoms, 4×4×4 k-mesh, bands at 4 k-points): 11 s on 4 vCPUs (AMD EPYC).", "Our DFT code, r²SCAN DFPT Γ-point phonons, permittivity and Born charges with their ground state (12 atoms, 36 k-points, further k-points of its own for the field's response): 73 s on 16 vCPUs (AMD EPYC).", "pydefect, finite-size charge corrections, 27 runs: 2 to 3 s each on 4 vCPUs, summing to 59 s.", "Its runs, timed or not, include those on the perfect crystal, and the semilocal search for the defect's structures."]}}